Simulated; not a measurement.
{"formula": "C4H6I2S3", "space_group": "P2_1/c", "property": "orbital make-up of the electronic states", "method": {"name": "r²SCAN+rVV10, with Löwdin's projections of the states", "program": "our DFT code", "known_error": "In our tests on 61 crystals, our DFT code and VASP agreed within 0.05 eV on a centre and 1 point on a share nine times in ten, but another choice of orbitals often changes a share by 10 to 60% of itself, and typically moves a centre by 0.1 eV, or by 0.3 for an early metal's d and 0.7 for a metal's p."}, "notes": ["Our DFT code projects the states on free atoms' orbitals, made orthogonal by Löwdin's method, and our own script averages over energy, so counts and shares are approximate.", "A shell's centre is the mean energy of the middle 80% of its filled states, over all its element's atoms, and its marks are the means around their 10% and 90% points. Its count includes its share of the bonds, so a formally empty shell has one too.", "Energies are from the valence-band top, and states are counted down to −12 eV, or −17 for C 2p, S 3p and I 5p. A shell may have gaps between its marks, so its centre is a mean and needn't be a level. Weight in a distant band can pull a mark far out, and the centre too.", "The shares of the highest filled and the lowest empty state are means over any states that are degenerate with them. Those within 0.3 eV can differ, since a flatter band nearby can outweigh that state.", "The rest of the states lies in shells that aren't named, such as most elements' outer s, or in no orbital, as between the atoms.", "These states are calculated without spin–orbit coupling, which would split I 5p.", "The remaining notes are on the crystal's structure and ground state.", "In a crystal of molecules, the gap in r²SCAN+rVV10 was typically 35 to 45% narrower than by G₀W₀ in our tests.", "With spin–orbit coupling a gap in r²SCAN+rVV10 is usually too narrow, so it needn't be nearer the real one than the gap without."], "caution": "The crystal's structure or ground state is in some doubt; see the notes after the results.", "structure": {"cell": {"a": 8.576, "b": 8.882, "c": 13.04, "beta": 103.02}, "sites": [["C", "4e", 0.0353, 0.2385, 0.4886], ["C", "4e", 0.1988, 0.1996, 0.3251], ["C", "4e", 0.2523, 0.0518, 0.3789], ["C", "4e", 0.3185, 0.0699, 0.4959], ["H", "4e", 0.1591, 0.1842, 0.2402], ["H", "4e", 0.1555, 0.5307, 0.8635], ["H", "4e", 0.2942, 0.2161, 0.8396], ["H", "4e", 0.348, 0.0075, 0.3442], ["H", "4e", 0.3631, 0.5365, 0.0333], ["H", "4e", 0.4143, 0.1537, 0.5134], ["S", "4e", 0.0246, 0.2161, 0.8605], ["S", "4e", 0.1028, 0.694, 0.4485], ["S", "4e", 0.1698, 0.1233, 0.5688], ["I", "4e", 0.3298, 0.5401, 0.5833], ["I", "4e", 0.4157, 0.629, 0.2847]], "relaxed_in": "r²SCAN+rVV10", "starting_structure": "a measured one from the Crystallography Open Database"}, "values": {"filled_shells": {"C 2p": {"electrons_per_atom": 3.2, "centre_eV": null, "lower_mark_eV": null, "upper_mark_eV": -3.1}, "H 1s": {"electrons_per_atom": 0.7, "centre_eV": -5.64, "lower_mark_eV": -10.0, "upper_mark_eV": -2.9}, "S 3p": {"electrons_per_atom": 4.0, "centre_eV": null, "lower_mark_eV": null, "upper_mark_eV": -0.8}, "I 5p": {"electrons_per_atom": 5.1, "centre_eV": -1.41, "lower_mark_eV": -3.9, "upper_mark_eV": -0.2}}, "shares_within_0.3_eV_of_the_valence_band_top_percent": {"I 5p": 83, "S 3p": 14, "C 2p": 1, "the rest": 2}, "shares_within_0.3_eV_of_the_conduction_band_bottom_percent": {"S 3p": 35, "C 2p": 28, "I 5p": 27, "H 1s": 1, "the rest": 8}, "shares_of_the_highest_filled_state_percent": {"I 5p": 83, "S 3p": 14, "C 2p": 2, "the rest": 1}, "shares_of_the_lowest_empty_state_percent": {"S 3p": 37, "C 2p": 31, "I 5p": 21, "H 1s": 1, "the rest": 9}}, "ground_state": {"method": "r²SCAN+rVV10", "program": "our DFT code", "energy_above_hull_meV_per_atom": 80, "magnetic_order": "none"}, "notes_on_the_results": {"notes": ["Part of C 2p lies far down, among the s bands, which pull its lower mark down to −12.4 eV, and can pull its centre too, which comes out at −6.12 eV, so neither is given as a value.", "Part of S 3p lies far down, among the s bands, which pull its lower mark down to −8.3 eV, and can pull its centre too, which comes out at −3.35 eV, so neither is given as a value.", "The remaining notes are on the crystal's structure and ground state.", "The ground state's band edges weren't searched for again with spin–orbit coupling, so its gap with that may be too wide."]}, "run_times": {"this_property": ["Our DFT code, r²SCAN+rVV10 single point with density of states (60 atoms, 3×3×3 k-mesh, 245-point k-mesh for the density of states): 3.5 min on 16 vCPUs (Intel Xeon)."]}}